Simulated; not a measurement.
{"formula": "CoPd6Zn5", "space_group": "Immm", "property": "magnetic ground state among collinear orders", "method": {"name": "r²SCAN", "program": "dft", "known_error": "On metals of V to Ni other than oxides and halides in our tests, it told rightly whether a magnet has a net moment or is an antiferromagnet in 82 of 96, made strong magnets' net moments 14% too large on average, and gave moments to 13 of 22 that have no magnetic order. Its competing phases and elements may have used any of our builds. Put on one zero, their energies agreed within 0.13 meV per atom in nine of ten, but about one magnetic run in fifty ended in another state."}, "notes": ["The moments are spins alone, and a site's is that within a sphere whose radius is about 0.4 of its atom's shortest bond.", "Moments that are too large can reverse the polarisation's sign, as they do in iron.", "r²SCAN puts the magnetic metals Cr, Fe and Co too low in energy beside many of their compounds, so one that has been made can seem unstable, most of all where that element is among its competing phases.", "In our tests r²SCAN made most magnetic metals' net moments too large, a few by over half. A weak moment can be several times too large, and even a large one may not be real."], "caution": "Some of these results are doubtful; see the notes after them.", "values": {"magnetic_order": "ferromagnetic", "kind_of_order_is_decided_in_this_method": false, "net_moment_μB_per_formula_unit": 2.1, "magnetisation_T": 0.15, "site_moments_μB": {"Co": 2.03}, "spin_polarisation_at_fermi_level_percent": -19, "list_of_orders": [{"order": "spins opposed in all of the Co–Co pairs at 4.09 Å, all at 6.66 Å and half at 7.26 Å", "energy_meV_per_magnetic_atom": -59}, {"order": "spins opposed in all of the Co–Co pairs at 4.09 Å, none at 6.66 Å and half at 7.26 Å", "energy_meV_per_magnetic_atom": -56}, {"order": "spins opposed in none of the Co–Co pairs at 4.09 Å, all at 6.66 Å and half at 7.26 Å", "energy_meV_per_magnetic_atom": -47}, {"order": "parallel spins", "energy_meV_per_magnetic_atom": 0}]}, "structure": {"cell": {"a": 4.087, "b": 6.659, "c": 12.228}, "sites": [["Co", "2a", 0, 0, 0], ["Pd", "4h", 0, 0.2422, 0.5], ["Pd", "8l", 0, 0.2536, 0.1674], ["Zn", "2d", 0.5, 0, 0.5], ["Zn", "4i", 0, 0, 0.3311], ["Zn", "4j", 0.5, 0, 0.1599]], "relaxed_in": "r²SCAN", "starting_structure": "a calculated one from the Alexandria database"}, "ground_state": {"method": "r²SCAN", "program": "dft", "energy_above_hull_meV_per_atom": 30}, "notes_on_the_results": {"notes": ["By their coarse meshes of k-points, the list's energies can be several meV off.", "The polarisation is averaged over about 0.1 eV, and is negative since it favours the minority spin.", "The magnetic order is undecided, since the lowest states are too close to rank with confidence. One of them has opposed spins and no net moment, and the values are for another.", "This is the lowest state found from six collinear starts. The list's distances and energies, per Co, are from rougher runs with fewer k-points, on the structure relaxed from parallel spins. With the two compared states relaxed and with the full k-points, the best other state lies 2.6 meV per Co higher. The list leaves out further states, from +17.3 up.", "The rougher runs and the final ones disagree by far more than their k-points explain, so they probably reached different fillings of the orbitals. So the differences from parallel spins in the list aren't couplings of the spins, and the order is in doubt."]}}